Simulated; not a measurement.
{"formula": "Na3InCl6", "space_group": "P-31c", "property": "electric field gradients and quadrupole couplings", "method": {"name": "r²SCAN+rVV10", "program": "dft", "known_error": "In our tests on 74 crystals, 83 quadrupole couplings of various elements lay typically 10% from the measured ones, and within 25% four times in five, though small ones can be far off."}, "notes": ["The gradients are for atoms at rest. Vzz is the tensor's principal value of largest size. A coupling is the size of eQVzz/h, for the isotope's tabulated quadrupole moment Q (Stone, IAEA, INDC(NDS)-0833, 2021). A site's number counts its element's sites in the structure's order.", "Spin–orbit coupling is left out, which can move the gradients at and beside In. In our tests it moved some heavy elements' by next to nothing, and Bi's in Bi₂Se₃ by over half.", "The remaining notes are on the crystal's structure and ground state.", "The gap of a halide in r²SCAN+rVV10 is typically 25 to 35% too narrow, by our tests."], "values": {"sites": {"Na1": {"Vzz_1e21_V_per_m2": 0.077, "asymmetry": 0.0, "isotope": "23Na", "quadrupole_coupling_size_MHz": 0.194, "highest_NQR_line_MHz": 0.097}, "Na2": {"Vzz_1e21_V_per_m2": 0.24, "asymmetry": 0.0, "isotope": "23Na", "quadrupole_coupling_size_MHz": 0.606, "highest_NQR_line_MHz": 0.303}, "In": {"Vzz_1e21_V_per_m2": -1.14, "asymmetry": 0.0, "isotope": "115In", "quadrupole_coupling_size_MHz": 21.3, "highest_NQR_line_MHz": 3.55}, "Cl": {"Vzz_1e21_V_per_m2": 10.3, "asymmetry": 0.2, "Vzz_axis": "towards a neighbouring In", "isotope": "35Cl", "quadrupole_coupling_size_MHz": 20.4, "highest_NQR_line_MHz": 10.3}}}, "structure": {"cell": {"a": 6.825, "c": 12.326}, "sites": [["Na", "2a", 0, 0, 0.25], ["Na", "4f", "1/3", "2/3", 0.5377], ["In", "2c", "1/3", "2/3", 0.25], ["Cl", "12i", 0.0444, 0.3608, 0.1279]], "relaxed_in": "r²SCAN+rVV10", "starting_structure": "a calculated one from the Materials Project"}, "ground_state": {"method": "r²SCAN+rVV10", "program": "dft", "energy_above_hull_meV_per_atom": 0, "magnetic_order": "none"}, "notes_on_the_results": {"notes": ["By Löwdin's projections, Cl's p orbital along the axis of Vzz holds 1.73 electrons, and the two across it 1.93 each on average. These counts move charge from anions to cations, so they compare only between sites with like neighbours, and to about 0.03 electron. In our tests such counts followed large changes of a gradient, but not always those of about 10%."]}, "run_times": {"this_property": ["r²SCAN+rVV10 single point with electric field gradients (20 atoms, 75 k-points): 22 s on 4 vCPUs (AMD EPYC).", "r²SCAN+rVV10 single point (20 atoms, 75 k-points): 31 s on 4 vCPUs (AMD EPYC).", "Together these used 3.5 vCPU-minutes."]}}